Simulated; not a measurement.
{"formula": "W2MoSe6", "space_group": "P-6m2", "property": "second-order optical susceptibility", "method": {"name": "r²SCAN perturbation theory to third order, for the electrons at low frequency with the ions held, on the structure from r²SCAN+rVV10", "program": "The DFT code, with our own scripts for the figures over directions", "known_error": "In our tests on CdTe, ZnGeP₂, GaAs and ZnO, whose gaps in r²SCAN are under 1.5 eV, the largest entries were 1.2, 1.2, 1.35 and 3.2 times those measured with infrared light (ZnO's by Zu et al., arXiv:2304.14532), and a smaller entry was far rougher."}, "notes": ["The response has local fields but no excitons, and keeps r²SCAN's own gap, which is about 1.3 eV on its k-mesh, though a mesh can miss the band edges.", "d is half of χ⁽²⁾, in Voigt's notation with x along a and z along c. Symmetry, and Kleinman's at low frequency, gives the entries that aren't listed, and all change sign in the inverted crystal.", "A powder's d is Kurtz and Perry's root mean square over orientations, which ignores phase matching. The largest d is a size, without its sign.", "A direction in square brackets is a lattice vector's.", "The values leave out spin–orbit coupling.", "The remaining notes are on the crystal's structure and ground state.", "The gap in r²SCAN+rVV10 is typically 20 to 30% too narrow, by our tests."], "caution": "The crystal's structure or ground state is in some doubt; see the notes after the results.", "structure": {"cell": {"a": 3.301, "c": 20.302}, "sites": [["W", "2g", 0, 0, 0.3232], ["Mo", "1c", "1/3", "2/3", 0], ["Se", "2g", 0, 0, 0.0817], ["Se", "2h", "1/3", "2/3", 0.2412], ["Se", "2h", "1/3", "2/3", 0.4052]], "relaxed_in": "r²SCAN+rVV10", "starting_structure": "a calculated one from the Alexandria database"}, "values": {"powder_d_pm_per_V": 9.29, "largest_d_with_pump_and_harmonic_polarised_alike_pm_per_V": 13.5, "light_polarised_for_that_d": "along [1 −1 0]", "d_pm_per_V": {"d22": -13.5}, "refractive_indices_for_light_polarised": {"across c": 3.803, "along c": 2.368}, "miller_ratio_pm_per_V": 0.008}, "ground_state": {"method": "r²SCAN+rVV10", "program": "dft", "energy_above_hull_meV_per_atom": 11, "magnetic_order": "none"}, "notes_on_the_results": {"notes": ["Miller's ratio is the powder's d over the cube of the mean linear susceptibility. The run bounds its own numerical error at 0.01 pm/V in an entry of d.", "The remaining notes are on the crystal's structure and ground state.", "In a separate calculation of its elastic constants at 0 K, a strain lowered the structure's energy, so it came out mechanically unstable. These values are for it undistorted.", "The crystal lies 11 meV per atom above another structure of this formula, one from our own calculations in space group Cmcm."]}, "run_times": {"this_property": ["r²SCAN DFPT Raman tensors and χ⁽²⁾ with their ground state (9 atoms, 98 k-points, 588-point k-mesh for the density and further k-points of its own for the field's response): 2.2 min on 16 vCPUs (AMD EPYC)."]}}